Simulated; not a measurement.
{"formula": "EuSi2O2N2", "space_group": "P1", "property": "surface energy and band edges", "of": {"face": "(0 1 0)", "terminations": ["Eu, with 2 O at 0.89 Å beneath it as cut", "Eu, with 2 O at 0.88 Å beneath it as cut"]}, "method": {"name": "r²SCAN on a slab, with HSE06 for the band edges that are marked so", "program": "dft"}, "notes": ["The cut breaks 15.6 Eu–O (2.47 to 2.56 Å) bonds per nm², for the two new faces together.", "The slab's two sides differ, so its energy and stress are their means, and any pair of numbers is in the order of the terminations.", "The slab is bare and stoichiometric. A learned potential (PET-OMat) chose its cut and starting positions, from which r²SCAN relaxed it, with its middle held.", "The remaining notes are on the crystal's structure and ground state.", "r²SCAN can make the volume of a compound of divalent Eu 5% too small.", "r²SCAN puts europium's filled 4f states too high, so the real gap may be much wider than r²SCAN's.", "r²SCAN can choose the wrong magnetic order, or give one to a crystal that really has none."], "caution": "Some of these results are doubtful; see the notes after them.", "structure": {"cell": {"a": 7.087, "b": 7.249, "c": 7.259, "alpha": 88.76, "beta": 84.85, "gamma": 75.92}, "sites": [["Eu", "1a", 0, 0, 0], ["Eu", "1a", 0.0115, 0.0106, 0.5097], ["Eu", "1a", 0.4768, 0.1058, 0.2522], ["Eu", "1a", 0.49, 0.1154, 0.7603], ["Si", "1a", 0.1273, 0.4497, 0.9375], ["Si", "1a", 0.2167, 0.4541, 0.5251], ["Si", "1a", 0.3214, 0.6655, 0.1835], ["Si", "1a", 0.4088, 0.666, 0.7739], ["Si", "1a", 0.6247, 0.4597, 0.4364], ["Si", "1a", 0.7077, 0.4563, 0.0243], ["Si", "1a", 0.8278, 0.6564, 0.69], ["Si", "1a", 0.9117, 0.6594, 0.2754], ["O", "1a", 0.2124, 0.235, 0.0065], ["O", "1a", 0.2283, 0.2297, 0.514], ["O", "1a", 0.259, 0.8849, 0.2486], ["O", "1a", 0.2751, 0.8788, 0.7557], ["O", "1a", 0.6789, 0.2399, 0.5007], ["O", "1a", 0.6783, 0.2424, 0.0104], ["O", "1a", 0.8094, 0.8721, 0.758], ["O", "1a", 0.8081, 0.8835, 0.2683], ["N", "1a", 0.1119, 0.6164, 0.11], ["N", "1a", 0.2774, 0.4962, 0.7453], ["N", "1a", 0.3916, 0.5057, 0.3611], ["N", "1a", 0.493, 0.6256, 0.9934], ["N", "1a", 0.6143, 0.6196, 0.6159], ["N", "1a", 0.7703, 0.5031, 0.2432], ["N", "1a", 0.8944, 0.4907, 0.8647], ["N", "1a", 0.9963, 0.6099, 0.4949]], "relaxed_in": "r²SCAN", "starting_structure": "a calculated one from the Materials Project", "slab": {"atoms": 84, "thickness_A": 21.1, "surface_cell": {"a": 7.09, "b": 7.26, "gamma": 95.2}}}, "values": {"mean_surface_energy_J_per_m2": null, "ionisation_energy_eV": null, "electron_affinity_eV": null}, "ground_state": {"method": "r²SCAN", "program": "dft", "energy_above_hull_meV_per_atom": 0, "magnetic_order": "ferromagnetic", "kind_of_order_is_decided_in_this_method": false}, "notes_on_the_results": {"notes": ["Those differ slightly, which adds to the error of any difference between the runs, and can by itself fail a check.", "The slab, or the cell that it's set against, may not have kept the crystal's state of spins and orbitals, since the slab has under a quarter of that cell's gap. So its figures are unreliable, and none is given as a value.", "The remaining notes are on the crystal's structure and ground state.", "The magnetic order is undecided, since the lowest states are too close to rank with confidence.", "The gap depends on the order: in r²SCAN and on the same k-points, another state, with opposed spins and no net moment, has a gap that is 0.13 eV wider."], "on_the_method": {"known_error": "None applies, since it gives no value."}}, "run_times": {"this_property": ["The learned potential PET-OMat, first guess at the structure, which DFT may not use (28 atoms): 14 s on 4 vCPUs (AMD EPYC).", "The learned potential PET-OMat, screening and relaxations of candidate slabs, 2 runs: 2.8 min (at most 200 atoms, 3 faces) and 5.9 min (at most 96 atoms, 12 faces) on 16 vCPUs.", "r²SCAN single point, with its SCF unconverged (84 atoms, 16 k-points, spin-polarised, cell with vacuum): 40 min on 16 vCPUs (AMD EPYC).", "r²SCAN single point (84 atoms, 16 k-points, spin-polarised, cell with vacuum): 99 min on 32 vCPUs (AMD EPYC).", "r²SCAN single point, 6 runs (spin-polarised): from 28 s (28 atoms, 80 k-points) to 10 min (84 atoms, 64 k-points, cell with vacuum) on 16 vCPUs (AMD EPYC), summing to 30 min.", "r²SCAN relaxation in a fixed cell, 3 runs (spin-polarised, cell with vacuum): from 2.2 min (56 atoms, 16 k-points, 5 steps) to 7.9 min (84 atoms, 30 k-points, 6 steps) on 16 vCPUs (AMD EPYC), summing to 14 min.", "r²SCAN single point with band energies, 3 runs (spin-polarised): from 24 s (28 atoms, 3×3×3 k-mesh, bands at 1 k-point) to 12 min (84 atoms, 64 k-points, bands at 20 k-points, cell with vacuum) on 16 vCPUs (AMD EPYC), summing to 13 min.", "HSE06 single point with band energies (28 atoms, 3×3×3 k-mesh, bands at 2 k-points, spin-polarised): 96 s on 16 vCPUs (AMD EPYC).", "HSE06 single point, with its SCF unconverged (56 atoms, 9 k-points, spin-polarised, cell with vacuum): 9.7 min on 16 vCPUs (AMD EPYC).", "HSE06 single point (56 atoms, 9 k-points, spin-polarised, cell with vacuum): 2.8 h on 16 vCPUs (AMD EPYC).", "Together these used 129 vCPU-hours."]}}